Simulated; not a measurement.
{"formula": "KSrRhO3", "space_group": "C2/m", "property": "altermagnetism and spin splitting", "method": {"name": "r²SCAN", "program": "dft", "known_error": "Its classing of a given order agreed with a second analysis for all 137 antiferromagnets in our tests, so it is as sure as the calculated order and structure."}, "notes": ["These values belong to the calculated collinear order, which may well not be the real one, and another order would have others.", "In the calculated order, spins are opposed in all of the Rh–Rh pairs at 3.51 Å and in none at 3.94 Å. The real crystal's pattern can be another.", "The remaining notes are on the crystal's structure and ground state.", "Without a U, r²SCAN can turn an insulating oxide or halide with moments into a metal.", "r²SCAN can give a metal moments that are too large, or that the real one lacks, and can choose the wrong order."], "caution": "The crystal's structure or ground state is in some doubt; see the notes after the results.", "values": {"is_altermagnet": false, "largest_spin_moment_within_a_sphere_μB": 1.0}, "structure": {"cell": {"a": 13.381, "b": 3.941, "c": 7.575, "beta": 105.94}, "sites": [["K", "4i", 0.1452, 0, 0.0675], ["Sr", "4i", 0.1518, 0, 0.5792], ["Rh", "4i", 0.496, 0, 0.7298], ["O", "4i", 0.0041, 0, 0.2781], ["O", "4i", 0.3451, 0, 0.6439], ["O", "4i", 0.3552, 0, 0.206]], "relaxed_in": "r²SCAN", "starting_structure": "a calculated one from the Alexandria database"}, "ground_state": {"method": "r²SCAN", "program": "dft", "energy_above_hull_meV_per_atom": 49, "magnetic_order": "antiferromagnetic"}, "notes_on_the_results": {"notes": ["It isn't an altermagnet, since an inversion takes one spin's atoms to the other's, which makes the two spins' bands the same at every k-point. None of the orders that were searched is one.", "The remaining notes are on the crystal's structure and ground state.", "The ground state leaves out spin–orbit coupling, which is strong on Rh, and can change or remove the moments, and with them the order and any gap."]}}